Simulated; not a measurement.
{"formula": "GaTi4Te8", "space_group": "F-43m", "property": "band gap", "method": {"name": "HSE06, without phonons or spin–orbit coupling", "program": "dft", "known_error": "In our tests on 44 magnetic insulators of 3d metals, HSE06 missed the measured gap, mostly an edge of absorption, by 0.7 eV on average, and was usually too wide."}, "notes": ["Whether the gap is direct is judged in the zone of the magnetic cell, which is twice as large as the crystal's primitive cell and folds its bands.", "Spin–orbit coupling, which is left out, may narrow or close this gap.", "In our tests on 257 tellurides, it took 0.2 eV off the gap in the median, and up to 0.6.", "HSE06 can hold up moments and open a false gap in a compound that is really a metal, as many with one d electron or a mixed valence are.", "HSE06 with spin–orbit coupling isn't set up here for magnets.", "The remaining notes are on the crystal's structure and ground state.", "r²SCAN+rVV10 can give a metal moments that are too large, or that the real one lacks, and can choose the wrong order."], "caution": "Some of these results are doubtful; see the notes after them.", "values": {"band_gap_eV": 0.46, "gap_type": "indirect", "least_direct_gap_eV": 0.52, "band_gap_with_spin_orbit_eV": null, "sizes_of_the_largest_moments_within_atomic_spheres_μB": {"Ti": 0.86}}, "structure": {"cell": {"a": 11.246}, "sites": [["Ga", "4a", 0, 0, 0], ["Ti", "16e", 0.3916, 0.3916, 0.3916], ["Te", "16e", 0.1352, 0.1352, 0.1352], ["Te", "16e", 0.6307, 0.6307, 0.6307]], "relaxed_in": "r²SCAN+rVV10", "starting_structure": "a calculated one from the Open Quantum Materials Database"}, "ground_state": {"method": "r²SCAN+rVV10", "program": "dft", "energy_above_hull_meV_per_atom": 13, "band_gap_eV": 0.0, "band_gap_with_spin_orbit_eV": 0.0, "magnetic_order": "antiferromagnetic"}, "notes_on_the_results": {"notes": ["HSE06's state is the lower of two that were found with the d or f orbitals filled differently, by 2 meV per atom.", "The remaining notes are on the crystal's structure and ground state.", "In its magnetic order, a distortion shifts atoms by up to 0.09 Å, which is averaged out in the structure that is given.", "The ground state's bands, in r²SCAN+rVV10, touch or overlap only slightly, and that functional can close a real gap.", "Spin–orbit coupling takes the ground state's density of states at the Fermi level from 0.14 to 0.00 per eV per atom."]}, "run_times": {"this_property": ["HSE06 single point with band energies, 5 runs (26 atoms, 16 k-points, spin-polarised): from 2.4 min (bands at 4 k-points) to 7.4 min (bands at 15 k-points) on 32 vCPUs (AMD EPYC), summing to 23 min.", "PBEsol+U single point (26 atoms, 4 k-points, spin-polarised): 30 s on 4 vCPUs (AMD EPYC).", "PBEsol+U search for the lowest filling of the orbitals (26 atoms, 4 k-points, spin-polarised, light settings): 11 min on 4 vCPUs (AMD EPYC).", "PBEsol+U single point (26 atoms, 4 k-points, spin-polarised): 14 s on 4 vCPUs (AMD EPYC).", "Together these used 13 vCPU-hours."]}}